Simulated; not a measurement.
{"formula": "Mg7Si4O14(OH)2", "space_group": "C2", "property": "relaxed structure and ground state", "method": {"name": "BLYP", "program": "dft", "in_general": "The crystal is relaxed with density functional theory in a plane-wave PAW code, using BLYP, a GGA functional, with spin. DFT starts from a learned potential's guess (PET-MAD or PET-OMat) where that lies near the starting structure, and from the starting structure too where the guess goes far. A few collinear magnetic orders are tried wherever a moment survives, and the relaxation keeps the starting symmetry unless such an order lowers it. All this is at 0 K, for perfectly ordered crystals, without zero-point energy, spin–orbit coupling, a Hubbard U or long-range dispersion forces.", "caveats": ["Real hydrous wadsleyite has its Mg vacancies mostly on one site, at random, with H on the O beside them. This is an ordered model of it."]}, "structure": {"cell": {"a": 10.393, "b": 11.806, "c": 5.757, "beta": 126.34}, "sites": [["Mg", "2a", 0, 0, 0], ["Mg", "2a", 0, 0.2713, 0], ["Mg", "2b", 0, -0.0093, 0.5], ["Mg", "4c", 0.22, 0.636, 0.98], ["Mg", "4c", 0.2237, 0.3799, -0.0585], ["H", "4c", 0.0646, 0.167, 0.4065], ["Si", "4c", 0.1379, 0.5074, 0.3824], ["Si", "4c", 0.1359, 0.7625, 0.3911], ["O", "4c", 0.0118, 0.4034, 0.2515], ["O", "4c", 0.0076, 0.8696, 0.2571], ["O", "4c", 0.0203, 0.1283, 0.7713], ["O", "4c", 0.0371, 0.6347, 0.2906], ["O", "4c", 0.2484, 0.5093, 0.2597], ["O", "4c", 0.2506, 0.5096, 0.7425], ["O", "4c", 0.2407, 0.7561, 0.2637], ["O", "4c", 0.2489, 0.7615, 0.7511]], "relaxed_in": "BLYP", "starting_structure": "a guess, made by putting two H in place of one Mg in eight in wadsleyite from the Crystallography Open Database", "before_relaxation": {"space_group": "C2", "cell": {"a": 10.033, "b": 11.438, "c": 5.7, "beta": 124.62}, "sites": [["Mg", "2a", 0, 0, 0], ["Mg", "2a", 0, 0.245, 0], ["Mg", "2b", 0, 0, 0.5], ["Mg", "4c", 0.2203, 0.6225, 0.9703], ["Mg", "4c", 0.25, 0.3725, 0], ["H", "4c", 0.0591, 0.1629, 0.3849], ["Si", "4c", 0.1331, 0.4923, 0.3831], ["Si", "4c", 0.1331, 0.7527, 0.3831], ["O", "4c", 0.0054, 0.3827, 0.2554], ["O", "4c", 0.0054, 0.8623, 0.2554], ["O", "4c", 0.0331, 0.1225, 0.7831], ["O", "4c", 0.0331, 0.6225, 0.2831], ["O", "4c", 0.2425, 0.4951, 0.2538], ["O", "4c", 0.2425, 0.4951, 0.7312], ["O", "4c", 0.2425, 0.7499, 0.2538], ["O", "4c", 0.2425, 0.7499, 0.7312]]}}, "values": {"volume_Å3_per_atom": 9.81, "density_g_per_cm3": 3.15, "formation_energy_eV_per_atom": -2.695, "band_gap_eV": 4.38, "least_direct_gap_eV": 4.38, "magnetic_order": "none"}, "notes_on_the_results": {"notes": ["Relaxed Mg₇Si₄O₁₄(OH)₂: space group C2, 29 atoms in the primitive cell, 9.81 Å³ per atom, 3.15 g/cm³", "Neighbours: Mg1 and Mg3 have 6 O at 2.03 to 2.18 Å [MgO₆ octahedron, angles 82 to 99°]. Mg2, Mg4 and Mg5 have 6 O at 2.02 to 2.38 Å [MgO₆ octahedron, uneven bonds, angles 78 to 111°]. H has 1 O at 0.98 Å, and faces 1 O at 2.06 Å (O–H···O 169°). Si1 and Si2 have 4 O at 1.62 to 1.73 Å [SiO₄ tetrahedron, angles 103 to 113°]. O1 and O7 have 1 Si at 1.62 to 1.64 Å and 2 Mg at 2.02 to 2.08 Å. O2 has 1 Si at 1.66 Å and 3 Mg (1 at 2.03, 1 at 2.10 and 1 at 2.38 Å). O3 has 1 H at 0.98 Å and 4 Mg (1 at 2.10, 2 at 2.18 and 1 at 2.23 Å). O4 has 2 Si at 1.72 and 1.73 Å (122° apart) and 1 Mg at 2.15 Å. O5, O6 and O8 have 1 Si at 1.67 Å and 3 Mg at 2.03 to 2.28 Å. The shortest Mg–Mg distance is 2.84 Å, Si–Si 3.01 Å and Mg–Si 3.16 Å.", "DFT ends in this structure both from the starting structure and from a learned potential's guess.", "Formation energy: −2.695 eV per atom, from hcp Mg (space group P6_3/mmc), H₂ molecules, Si (space group Fd-3m) and O₂ molecules.", "Magnetism: no moments survive from a start with parallel spins.", "Band gap (BLYP): 4.38 eV, direct, at Γ."]}, "run_times": {"this_calculation": ["The learned potential PET-MAD, first guess at the structure, which DFT may not use (29 atoms): 25 s on 4 vCPUs (AMD EPYC).", "BLYP single point, 2 runs (29 atoms, 36 k-points, spin-polarised): 33 s each on 4 vCPUs (Intel Xeon).", "BLYP single point (29 atoms, 168 k-points): 20 s on 16 vCPUs (Intel Xeon).", "BLYP relaxation (29 atoms, 36 k-points, 6 steps): 13 s on 16 vCPUs (Intel Xeon).", "BLYP relaxation (29 atoms, 24 k-points, 7 steps): 12 s on 4 vCPUs (AMD EPYC).", "BLYP single point with band energies (29 atoms, 36 k-points, bands at 65 k-points): 29 s on 16 vCPUs (Intel Xeon).", "BLYP single point with band energies (29 atoms, 36 k-points, bands at 23 k-points): 24 s on 4 vCPUs (Intel Xeon).", "Together these used 25 vCPU-minutes."]}}